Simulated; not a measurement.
{"formula": "LaAlO3", "space_group": "R-3c", "property": "relaxed structure and ground state", "method": {"name": "RPBE", "program": "dft", "in_general": "The crystal is relaxed with density functional theory in a plane-wave PAW code, using RPBE, a GGA functional, with spin. DFT starts from a learned potential's guess (PET-MAD or PET-OMat) where that lies near the starting structure, and from the starting structure too where the guess goes far. A few collinear magnetic orders are tried wherever a moment survives, and the relaxation keeps the starting symmetry unless such an order lowers it. All this is at 0 K, for perfectly ordered crystals, without zero-point energy, spin–orbit coupling, a Hubbard U or long-range dispersion forces."}, "structure": {"cell": {"a": 5.459, "c": 13.303}, "sites": [["La", "6a", 0, 0, 0.25], ["Al", "6b", 0, 0, 0], ["O", "18e", 0.4571, 0, 0.25]], "relaxed_in": "RPBE", "starting_structure": "a measured one from the Crystallography Open Database", "before_relaxation": {"space_group": "R-3c", "cell": {"a": 5.36, "c": 13.086}, "sites": [["La", "6a", 0, 0, 0.25], ["Al", "6b", 0, 0, 0], ["O", "18e", 0.4719, 0, 0.25]]}}, "values": {"volume_Å3_per_atom": 11.44, "density_g_per_cm3": 6.21, "formation_energy_eV_per_atom": -3.066, "band_gap_eV": 4.1, "least_direct_gap_eV": 4.17, "magnetic_order": "none"}, "measured": ["Measured at an unlisted temperature: a = 5.360 Å and c = 13.086 Å (Journal of Physics: Condensed Matter 12, 349, 2000; COD 1521190). The relaxed volume is 5.5% larger. In the measured cell, the relaxed fractional coordinates put every atom within 0.08 Å of its measured place."], "notes_on_the_results": {"notes": ["Relaxed LaAlO₃: space group R-3c, 10 atoms in the primitive cell, 11.44 Å³ per atom, 6.21 g/cm³", "Neighbours: La has 12 O (3 at 2.50, 6 at 2.73 and 3 at 2.96 Å) [LaO₁₂ cuboctahedron]. Al has 6 O at 1.94 Å [AlO₆ octahedron]. O has 2 Al at 1.94 Å (166° apart) and 4 La (1 at 2.50, 2 at 2.73 and 1 at 2.96 Å). The shortest La–Al distance is 3.33 Å, La–La 3.85 Å and Al–Al 3.85 Å.", "Formation energy: −3.066 eV per atom, from double hcp La (space group P6_3/mmc), fcc Al (space group Fm-3m) and O₂ molecules.", "Magnetism: no moments survive from a start with parallel spins.", "Band gap (RPBE): 4.10 eV, indirect, from the zone-boundary point k = (0, 0.5, 1) to Γ. The least direct gap is 4.17 eV, at Γ. Here k is in the reciprocal axes of the conventional cell."]}, "run_times": {"this_calculation": ["RPBE single point, 2 runs (10 atoms): 3 s (108 k-points, spin-polarised) and 4 s (7×7×7 k-mesh) on 4 vCPUs (AMD EPYC).", "RPBE relaxation (10 atoms, 108 k-points, 7 steps): 5 s on 4 vCPUs (AMD EPYC).", "RPBE single point with band energies, 2 runs (10 atoms, 108 k-points): 3 s (bands at 16 k-points) and 4 s (bands at 66 k-points) on 4 vCPUs (AMD EPYC).", "Together these used 76 vCPU-seconds."]}}